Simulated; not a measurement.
{"conductor": "TaN (rock salt)", "space_group": "Fm-3m (225)", "shape": "a free-standing (100) film", "atoms_in_the_bare_cut's_repeat": "Ta2N2", "nominal_thickness_nm_at_r²SCAN's_lattice": 0.44, "series": ["The (100) films of TaN (rock salt)"], "about": "The ballistic conductance counts the channels that are open along the current, with the atoms at rest. It's the most that this perfect periodic structure could pass, with ideal contacts, and isn't a resistivity: a real line conducts far less once it's longer than a mean free path, and roughness can scatter its surface's states most.", "method": "Plane-wave PAW DFT in VASP, in r²SCAN, PBEsol, RPBE and PBEsol+SOC, at 450 eV, with the datasets N and Ta_pv, about 15 Å of vacuum and no dipole correction. The structure is r²SCAN's, and in PBEsol and RPBE it's scaled evenly to that method's own bulk volume, without being relaxed again. PBEsol+SOC adds spin–orbit coupling to PBEsol's converged potential, without further self-consistency. The self-consistent run, which gives the work function, has a Gaussian smearing of 0.06 eV, and k-points that span 60 Å or more. In its fixed potential we took the bands and their slopes at 312 k-points in r²SCAN, on a mesh that is 2 times as fine near the Fermi level. Our own script then continued each level linearly across its cell of that mesh, found the chemical potential at 300 K, and averaged the number of open channels over the electrons' energies. The bulk's values are calculated likewise, along the same direction. The nominal thickness is that of a layer that holds the conductor's atoms at the bulk's mean volume for an atom. The excess energy is at 0 K, over as much of the bulk crystal as its atoms make. 1 fΩ m² is 10⁻¹⁵ Ω m², and one quantum is 77.5 µS.", "structure_found_by": "It's a flat cut through the crystal. It keeps r²SCAN's bulk lattice along its plane, in the shortest repeat. PBEsol relaxed all its atoms, both as cut and from a shaken start with no symmetry. The shaken one ended no lower, to within 4 meV, so r²SCAN then relaxed the other. Longer repeats and other packings weren't searched, so it needn't be the lowest form, and a real film might reconstruct or break up. r²SCAN's relaxation has 0.1 eV of smearing, and k-points that span 40 Å or more. With those it also tried a start with parallel moments and one with mixed signs. No moment of 0.1 μB stayed that lowers the cell by 3 meV, so the final runs start with no spin.", "tests": "Our sums gave free electrons' exact conductance within 1% in one, two and three dimensions, but they can miscount at a node or a small gap, usually upwards, unless the mesh there is very fine. Several metals' bulk conductances are within about 1% of those that a second code, our DFT code, gave by another method, and CoSi's and CuAl2's within 3%. A finer mesh moved most tested bulks' by at most about 1%. In seven films, of Cu, Ru, Mo, NiAl, MoP, CoSi and NbAs, a cutoff of 600 eV, 5 Å more vacuum, denser k-points or a finer mesh for the bands moved r²SCAN's conductance by at most 1.1%, its excess energy by 0.4% and its work function by 0.03 eV (0.7%). ", "lab_check": "The conductance hasn't been checked against measurements. The work functions missed our check, on 24 clean faces of ten elements, in films of 1.5 nm or more, against Derry, Kern and Worth's recommended values (as arXiv:1902.07811 quotes them). On average r²SCAN's were 0.28 eV (5.9%) off, PBEsol's 0.20 eV (4.2%) and RPBE's 0.41 eV (8.7%), mostly too low, where our mark was 5%. Their changes between faces were 38 to 43% off, against a mark of 35%, though about 89% had the right sign.", "doubts": ["Some of these results are doubtful; see the notes after them."], "results": {"r²SCAN": {"ballistic_conductance_along": {"[011]": {"in_quanta_of_2e2_over_h_per_nm_of_width": 10.3, "per_area_of_the_cross_section_per_fOhm_m2": 1.81, "the_bulk's_per_fOhm_m2": 1.65, "over_the_bulk's": 1.1, "quanta_with_the_chemical_potential_shifted_by_eV": {"-0.2": 9.56, "-0.1": 9.92, "+0.1": 10.7, "+0.2": 10.8}, "conductivity_over_the_bulk's_if_all_states_had_one_lifetime": 0.88}, "[001]": {"in_quanta_of_2e2_over_h_per_nm_of_width": 8.77, "per_area_of_the_cross_section_per_fOhm_m2": 1.54, "the_bulk's_per_fOhm_m2": 1.49, "over_the_bulk's": 1.04, "quanta_with_the_chemical_potential_shifted_by_eV": {"-0.2": 8.06, "-0.1": 8.42, "+0.1": 9.17, "+0.2": 9.24}, "conductivity_over_the_bulk's_if_all_states_had_one_lifetime": 0.88}}, "density_of_states_at_the_chemical_potential_per_eV_and_atom_of_the_conductor": 0.524, "the_bulk's_density_of_states": 0.388, "work_function_eV": 3.27, "excess_energy_eV_per_atom": 0.31, "excess_energy_per_nominal_surface_J_m2": 1.03}, "PBEsol": {"lengths_scaled_by": 0.9947, "ballistic_conductance_along": {"[011]": {"in_quanta_of_2e2_over_h_per_nm_of_width": 10.4, "per_area_of_the_cross_section_per_fOhm_m2": 1.85, "the_bulk's_per_fOhm_m2": 1.67, "over_the_bulk's": 1.11, "quanta_with_the_chemical_potential_shifted_by_eV": {"-0.2": 9.72, "-0.1": 10.0, "+0.1": 10.7, "+0.2": 10.9}, "conductivity_over_the_bulk's_if_all_states_had_one_lifetime": 0.871}, "[001]": {"in_quanta_of_2e2_over_h_per_nm_of_width": 8.94, "per_area_of_the_cross_section_per_fOhm_m2": 1.58, "the_bulk's_per_fOhm_m2": 1.5, "over_the_bulk's": 1.06, "quanta_with_the_chemical_potential_shifted_by_eV": {"-0.2": 8.16, "-0.1": 8.53, "+0.1": 9.21, "+0.2": 9.44}, "conductivity_over_the_bulk's_if_all_states_had_one_lifetime": 0.871}}, "density_of_states_at_the_chemical_potential_per_eV_and_atom_of_the_conductor": 0.548, "the_bulk's_density_of_states": 0.391, "work_function_eV": 3.47, "excess_energy_eV_per_atom": 0.36, "excess_energy_per_nominal_surface_J_m2": 1.21}, "RPBE": {"lengths_scaled_by": 1.0086, "ballistic_conductance_along": {"[011]": {"in_quanta_of_2e2_over_h_per_nm_of_width": 10.3, "per_area_of_the_cross_section_per_fOhm_m2": 1.8, "the_bulk's_per_fOhm_m2": 1.62, "over_the_bulk's": 1.11, "quanta_with_the_chemical_potential_shifted_by_eV": {"-0.2": 9.51, "-0.1": 9.86, "+0.1": 10.6, "+0.2": 10.7}, "conductivity_over_the_bulk's_if_all_states_had_one_lifetime": 0.874}, "[001]": {"in_quanta_of_2e2_over_h_per_nm_of_width": 8.77, "per_area_of_the_cross_section_per_fOhm_m2": 1.53, "the_bulk's_per_fOhm_m2": 1.45, "over_the_bulk's": 1.05, "quanta_with_the_chemical_potential_shifted_by_eV": {"-0.2": 8.01, "-0.1": 8.37, "+0.1": 9.11, "+0.2": 9.25}, "conductivity_over_the_bulk's_if_all_states_had_one_lifetime": 0.874}}, "density_of_states_at_the_chemical_potential_per_eV_and_atom_of_the_conductor": 0.568, "the_bulk's_density_of_states": 0.413, "work_function_eV": 3.2, "excess_energy_eV_per_atom": 0.219, "excess_energy_per_nominal_surface_J_m2": 0.71}, "PBEsol+SOC": {"lengths_scaled_by": 0.9947, "ballistic_conductance_along": {"[011]": {"in_quanta_of_2e2_over_h_per_nm_of_width": 10.1, "per_area_of_the_cross_section_per_fOhm_m2": 1.79, "the_bulk's_per_fOhm_m2": 1.58, "over_the_bulk's": 1.14, "quanta_with_the_chemical_potential_shifted_by_eV": {"-0.2": 9.08, "-0.1": 9.56, "+0.1": 10.4, "+0.2": 10.4}, "conductivity_over_the_bulk's_if_all_states_had_one_lifetime": 0.87}, "[001]": {"in_quanta_of_2e2_over_h_per_nm_of_width": 8.69, "per_area_of_the_cross_section_per_fOhm_m2": 1.54, "the_bulk's_per_fOhm_m2": 1.41, "over_the_bulk's": 1.09, "quanta_with_the_chemical_potential_shifted_by_eV": {"-0.2": 7.72, "-0.1": 8.17, "+0.1": 8.94, "+0.2": 9.0}, "conductivity_over_the_bulk's_if_all_states_had_one_lifetime": 0.87}}, "density_of_states_at_the_chemical_potential_per_eV_and_atom_of_the_conductor": 0.555, "the_bulk's_density_of_states": 0.39}}, "agreement_on_the_conductance_per_area": {"[011]": {"range_across_methods_as_percent_of_their_mean": 3, "it_is": "above the bulk's in every method"}, "[001]": {"range_across_methods_as_percent_of_their_mean": 3, "it_is": "above the bulk's in every method"}}, "inside_the_film": {"about": "In r²SCAN. The shares of the conductance along [011] weigh each state by its projections on the atoms' spheres, which favour d orbitals.", "layers": 2, "spacings_of_the_top_layers_in_the_bulk_and_here_A": [[2.2, 2.21]], "percent_of_the_conductance_by_layer_from_the_top": [["TaN", 50.0], ["TaN", 50.0]]}, "structure_in_r²SCAN": {"repeat_A": [[3.111, 0.0, 0.0], [0.0, 3.111, 0.0]], "currents'_directions": {"[011]": [1.0, 0.0, 0.0], "[001]": [0.707, 0.707, 0.0]}, "atoms_A": [["N", 0.0, 0.0, 7.355], ["Ta", 1.556, 1.556, 7.636], ["N", 1.556, 1.556, 9.845], ["Ta", 0.0, 0.0, 9.564]]}, "notes_on_the_results": {"doubts": ["In this crystal's thicker (100) films even the interior relaxes away from rock salt, by about 0.2 Å, to below the ideal crystal that is our reference. So on the whole the excess energy for each area keeps falling with thickness (in r²SCAN from 1.03 J/m² at 0.44 nm to −0.61 at 3.08 nm), and isn't a surface energy. Nor is the conductance over the bulk's only an effect of size."]}, "run_times": ["r²SCAN relaxation of a bulk crystal, in VASP, 2 runs (2 atoms): 19 to 34 s each on 16 vCPUs (AMD EPYC, Intel Xeon).", "r²SCAN bands of a bulk crystal, in VASP (2 atoms): 285 s on 16 vCPUs (Intel Xeon).", "PBEsol relaxation of a bulk crystal, in VASP, 2 runs (2 atoms): 20 to 42 s each on 16 vCPUs (AMD EPYC, Intel Xeon).", "PBEsol bands of a bulk crystal, in VASP (2 atoms): 101 s on 16 vCPUs (Intel Xeon).", "RPBE relaxation of a bulk crystal, in VASP, 2 runs (2 atoms): 15 to 23 s each on 16 vCPUs (AMD EPYC).", "RPBE bands of a bulk crystal, in VASP (2 atoms): 81 s on 16 vCPUs (AMD EPYC).", "PBEsol bands with spin–orbit coupling of a bulk crystal, in VASP (2 atoms): 402 s on 16 vCPUs (Intel Xeon).", "PBEsol relaxation of a film, in VASP, 2 runs (4 atoms): 46 to 85 s each on 16 vCPUs (AMD EPYC, Intel Xeon).", "r²SCAN relaxation of a film, in VASP (4 atoms): 114 s on 16 vCPUs (AMD EPYC).", "r²SCAN single point of a film, in VASP, 2 runs (4 atoms): 104 to 167 s each on 16 vCPUs (AMD EPYC, Intel Xeon).", "r²SCAN bands of a film, in VASP (4 atoms): 427 s on 16 vCPUs (AMD EPYC).", "r²SCAN single point of a bulk crystal, in VASP (2 atoms): 69 s on 16 vCPUs (AMD EPYC).", "PBEsol bands of a film, in VASP (4 atoms): 216 s on 16 vCPUs (AMD EPYC).", "PBEsol single point of a bulk crystal, in VASP (2 atoms): 17 s on 16 vCPUs (Intel Xeon).", "RPBE bands of a film, in VASP (4 atoms): 194 s on 16 vCPUs (AMD EPYC).", "RPBE single point of a bulk crystal, in VASP (2 atoms): 24 s on 16 vCPUs (Intel Xeon).", "PBEsol bands with spin–orbit coupling of a film, in VASP (4 atoms): 593 s on 16 vCPUs (AMD EPYC)."]}